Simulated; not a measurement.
{"material": "Two layers of α-In₂Se₃-type Ga₂Te₃ (fourfold side down), parallel", "series": ["One layer on α-In₂Se₃-type Ga₂Te₃ (fourfold side down), parallel, on a common lattice: the upper layer changes", "α-In₂Se₃-type Ga₂Te₃ (fourfold side down) on one layer, parallel, on a common lattice: the lower layer changes"], "method": "Plane-wave PAW DFT in VASP, with static nuclei and a dipole correction, for a free-standing stack. It's relaxed in r²SCAN+rVV10 at 480 eV and 9×9 k-points, and again in each of rev-vdW-DF2, optB86b-vdW and LDA, on that method's own lattice. The lattice is the lone layer's. HSE06-D3(BJ) gives single points on the r²SCAN+rVV10 structures, at 350 eV and 6×6 k-points. Levels are generalised Kohn–Sham ones, on the mesh and the lines of symmetry, or for HSE06 on its mesh and at the main method's edges and valleys. Spin–orbit coupling is left out unless it's named, and starts with spin were tried in r²SCAN+rVV10. Each layer's type of structure is assumed, and it may never have been made in that form. The whole upper layer is shifted along the cell's long diagonal, and at each shift only its mean place in the plane is held. Each stacking keeps its symmetry, which in the hollows is threefold. Barriers and stresses are read from a Fourier series through those energies and slopes. Real bilayers switch by moving their walls, so the barrier gives no coercive field. Where a gap is closed, or so small that the smearing lets charge cross it, those k-points are too few. So unless a doubt says otherwise, the levels there, and any step and moved electrons, are from single points with 30×30 k-points and a smearing of 0.01 eV. Two hollows whose steps are subtracted share those settings. A stacking's energy is also from those points if both it and the first hollow have one. The structures, modes, binding energies, sliding curves and barriers keep the usual settings. The FFT grids are set by hand, so that compared runs share them, and VASP warns wherever one is under its accurate size.", "definitions": "In the eclipsed stacking the facing anions lie over each other, and the hollow ones are a third and two thirds of the cell's long diagonal from it. A stacking's letters are its planes' sites from the bottom, with capitals for the anions and a space between layers. Two layers are parallel if the sites run the same way from the first plane of each to its second. The binding energy is against the layers alone on the same lattice, per area of one interface, and a spacing is between the facing planes of atoms. The potential's step is the electrostatic potential in the vacuum above less that below, and so is positive where the dipole points up. An electron's vacuum level is that much higher below than above. The polarisation is the dipole per area, which is ε₀ times the step. The moved electrons are those that cross the middle of a gap as the layers are put together.", "known_errors": ["Against measurements, r²SCAN+rVV10's mean absolute error, as a share of their mean, is 16% for the steps of BN's and four dichalcogenides' parallel stacks of 2 to 6 layers (chiefly Wang et al., arXiv:2108.07659, and Cao et al., arXiv:2407.20303; 14 values, mostly too low; 18% in changes between like cases, with 13 of 16 the right way; mark met); 2.8% for a BN bilayer's steps up to 1.7 GPa (arXiv:2609.30491; 5 values, mostly too high; 13% in changes between like cases, with 10 of 10 the right way; mark met); 6% for the splittings at K between the layers of WSe₂ (2 values; 36% in changes between like cases, with 1 of 1 the right way; mark met); 7% for bilayers' shear modes (10 values, mostly too low; 29% in changes between like cases, with 4 of 4 the right way; mark met); 6% for their breathing modes (7 values, mostly too low; 48% in changes between like cases, with 5 of 5 the right way; mark met); 51% for a shear wall's width in WS₂ (Weston et al., arXiv:1911.12664, who don't define it; 1 value, too high; mark missed); 0.3% for hexagonal layers' lattice constants, against their bulk crystals' (11 values, mostly too high; 2.2% in changes between like cases, with 53 of 53 the right way; mark met); 1.6% for the distances between layers' middles, against their bulk crystals' (13 values, mostly too high; 3.4% in changes between like cases, with 67 of 67 the right way; mark met). The marks are our own, and were set beforehand.", "Barriers and binding energies weren't checked against measurements. In an early sample of these bilayers, the bridge's energy differs from the RPA's by 6% (40 cases, and 30% at worst) in r²SCAN+rVV10, and by 77% (40 cases, mostly above, and 124% at worst) in HSE06-D3(BJ). Neither the RPA nor HSE06-D3(BJ) has its own spacings, on which that energy depends steeply.", "The LDA has no long-range dispersion. Its binding energies in an early sample of bilayers differ from r²SCAN+rVV10's by 34% (144 cases, mostly below, and 50% at worst).", "In an early sample, Quantum ESPRESSO differs from VASP by 7% (47 cases, mostly below, and at worst −9.9 against +1.9 mV) in the step, and 11% (56 cases, mostly below, and 18% at worst) in the bridge's energy. Each such percentage is the sum of the differences' sizes over the sum of the values'. A later case can differ by more than the sample's worst.", "A Janus layer's own step differs between the codes through Quantum ESPRESSO's potentials, which were made for PBE. In one MoSSe layer its step is 11% under VASP's with PseudoDojo's and 5% over with SG15's, while harder potentials move VASP's by under 2%.", "Band edges and gaps weren't checked against measurements. These methods' gaps, HSE06's included, are usually under a free layer's quasiparticle gap.", "Sliding needn't be the easiest way out of a hollow, since a layer of this type can also change into its β form. "], "doubts": ["Some of these results are doubtful; see the notes after them."], "layers_from_the_bottom": [{"layer": "α-In₂Se₃-type Ga₂Te₃ (fourfold side down)", "structure": "of α-In₂Se₃'s type", "r²SCAN+rVV10": {"own_lattice_constant_A": 4.093, "strain_percent": 0.0, "size_of_its_own_step_V": 0.88}}], "symmetry": "The two hollow stackings aren't related by symmetry, so they can differ in energy, and their dipoles needn't be opposite.", "lattice_constant_A": {"r²SCAN+rVV10": 4.093, "rev-vdW-DF2": 4.119, "optB86b-vdW": 4.109, "LDA": 4.038}, "binding_energy_in_the_lower_hollow_meV_per_A2": {"r²SCAN+rVV10": 17.39, "LDA": 15.09}, "stackings": {"first hollow": {"sites": "AbBcA BcCaB", "spacing_A": {"r²SCAN+rVV10": 3.414, "optB86b-vdW": 3.18, "LDA": 3.016}, "potential's_step_mV": {"r²SCAN+rVV10": -1332.0, "optB86b-vdW": -975.7, "LDA": -1004.7}, "electrons_moved_up_1e12_per_cm2": {"r²SCAN+rVV10": [-10.0]}, "shear_mode_of_rigid_layers_per_cm": {"r²SCAN+rVV10": 11.7, "optB86b-vdW": 13.8, "LDA": 15.8}, "breathing_mode_of_rigid_layers_per_cm": {"r²SCAN+rVV10": 18.3, "optB86b-vdW": 19.6, "LDA": 21.8}, "gap_eV": {"r²SCAN+rVV10": -0.063, "rev-vdW-DF2 with spin–orbit coupling": -0.166, "optB86b-vdW": -0.123, "LDA": -0.187}, "valence_and_conduction_edges_against_the_vacuum_above_eV": {"r²SCAN+rVV10": [-5.381, -5.444], "rev-vdW-DF2 with spin–orbit coupling": [-5.153, -5.319], "optB86b-vdW": [-5.232, -5.355], "LDA": [-5.237, -5.424]}, "their_places": {"r²SCAN+rVV10": ["0.30 of the way from Γ to M, with 0% and 100% on the layers from the bottom", "M, with 89% and 11% on the layers from the bottom"], "rev-vdW-DF2 with spin–orbit coupling": ["Γ, with 1% and 99% on the layers from the bottom", "0.96 of the way from Γ to M, with 72% and 28% on the layers from the bottom"]}}, "second hollow": {"sites": "AbBcA CaAbC", "energy_over_the_first_hollow_meV_per_cell": {"r²SCAN+rVV10": 7.13, "LDA": 19.98}, "spacing_A": {"r²SCAN+rVV10": 3.487, "optB86b-vdW": 3.302, "LDA": 3.144}, "potential's_step_mV": {"r²SCAN+rVV10": -1291.0, "optB86b-vdW": -912.0, "LDA": -925.7}, "electrons_moved_up_1e12_per_cm2": {"r²SCAN+rVV10": [-11.54]}, "shear_mode_of_rigid_layers_per_cm": {"r²SCAN+rVV10": 10.4, "optB86b-vdW": 11.4, "LDA": 12.9}, "breathing_mode_of_rigid_layers_per_cm": {"r²SCAN+rVV10": 19.0, "optB86b-vdW": 20.2, "LDA": 22.5}, "gap_eV": {"r²SCAN+rVV10": -0.075, "rev-vdW-DF2 with spin–orbit coupling": -0.146, "optB86b-vdW": -0.123, "LDA": -0.189}, "valence_and_conduction_edges_against_the_vacuum_above_eV": {"r²SCAN+rVV10": [-5.384, -5.459], "rev-vdW-DF2 with spin–orbit coupling": [-5.162, -5.308], "optB86b-vdW": [-5.235, -5.358], "LDA": [-5.237, -5.426]}, "their_places": {"r²SCAN+rVV10": ["0.30 of the way from Γ to M, with 0% and 100% on the layers from the bottom", "M, with 91% and 9% on the layers from the bottom"], "rev-vdW-DF2 with spin–orbit coupling": ["Γ, with 1% and 99% on the layers from the bottom", "0.96 of the way from Γ to M, with 77% and 23% on the layers from the bottom"]}}, "bridge": {"sites": "midway between the hollows"}, "eclipsed": {"sites": "AbBcA AbBcA", "energy_over_the_first_hollow_meV_per_cell": {"r²SCAN+rVV10": 99.39, "LDA": 122.34}, "spacing_A": {"r²SCAN+rVV10": 4.246, "optB86b-vdW": 4.117, "LDA": 4.061}, "potential's_step_mV": {"r²SCAN+rVV10": -1282.6, "optB86b-vdW": -931.1, "LDA": -940.7}}}, "sliding_between_the_hollows": {"methods_agree_on_that_change's_sign": "too small to tell in some", "methods_agree_on_the_lower_hollow": "yes"}, "r²SCAN+rVV10_along_the_long_diagonal": {"shift_from_the_eclipsed_stacking_A": [0.0, 2.363, 2.954, 4.726, 5.908], "energy_meV_per_cell": [100.12, 0.0, -1.31, 6.87, 25.87], "spacing_A": [4.246, 3.414, 3.413, 3.487, 3.571], "potential's_step_mV": [-1282.6, -1332.0, -1188.6, -1291.0, -1083.6]}, "r²SCAN+rVV10_structure_in_the_first_hollow": {"cell_A": [[3.5448, -2.0466, 0.0], [3.5448, 2.0466, 0.0], [0.0, 0.0, 31.0]], "fractional_positions": {"Te": "0.0000 0.0000 0.2228; 0.3333 0.3333 0.3450; 0.0000 0.0000 0.4449; 0.3333 0.3333 0.5551; 0.6667 0.6667 0.6774; 0.3333 0.3333 0.7775", "Ga": "0.3333 0.3333 0.2629; 0.6667 0.6667 0.4002; 0.6667 0.6667 0.5950; 0.0000 0.0000 0.7328"}}, "notes_on_the_results": {"doubts": ["In r²SCAN+rVV10, rev-vdW-DF2, rev-vdW-DF2 with spin–orbit coupling, optB86b-vdW and LDA the gap in the first hollow is under 0.15 eV, or closed (bands that overlap can show as a negative gap, or as a small positive one). So small a gap is rough, since the k-mesh and the smearing can move it by a few hundredths of an eV or more.", "In r²SCAN+rVV10, rev-vdW-DF2, rev-vdW-DF2 with spin–orbit coupling, optB86b-vdW and LDA the gap in the second hollow is under 0.15 eV, or closed (bands that overlap can show as a negative gap, or as a small positive one). So small a gap is rough, since the k-mesh and the smearing can move it by a few hundredths of an eV or more.", "A layer's own planes slip into another stacking at these shifts from the eclipsed one, with these energies a cell over the first hollow: in r²SCAN+rVV10 at 1.2 Å (−157 meV), 3.5 Å (−114 meV) and 4.1 Å (−106 meV); in rev-vdW-DF2 at 1.2 Å (−104 meV) and 4.2 Å (−81 meV); in optB86b-vdW at 1.2 Å (−83 meV) and 4.2 Å (−70 meV); in LDA at 1.2 Å (−46 meV), 3.5 Å (−33 meV) and 4.1 Å (−18 meV). Holding its mean place shears it, which can set that off. Those points are left out below, and where one lies between the hollows no barrier, stress or wall is given. In the hollows the layers may keep their form only by symmetry.", "In r²SCAN+rVV10, rev-vdW-DF2, optB86b-vdW and LDA at least one stacking is a semimetal, so the barriers, and any energies from the usual k-points, are rough. ", "No result for HSE06: VASP's electrons didn't converge."]}, "run_times": ["r²SCAN+rVV10 relaxation in VASP, 3 runs (5 atoms): 165 to 634 s each on 8 vCPUs (Intel Xeon).", "r²SCAN+rVV10 relaxation in VASP, 23 runs (10 atoms): 445 to 2,395 s each on 16 vCPUs (AMD EPYC, Intel Xeon).", "r²SCAN+rVV10 single points in VASP, 6 runs (10 atoms): 217 to 1,364 s each on 32 vCPUs (AMD EPYC, Intel Xeon).", "r²SCAN+rVV10 single point and bands in VASP, 4 runs (10 atoms): 253 to 1,684 s each on 32 vCPUs (AMD EPYC, Intel Xeon).", "r²SCAN+rVV10 single points in VASP, 2 runs (10 atoms): 862 to 1,027 s each on 16 vCPUs (AMD EPYC).", "rev-vdW-DF2 relaxation in VASP, 5 runs (5 to 10 atoms): 84 to 475 s each on 8 vCPUs (AMD EPYC, Intel Xeon).", "rev-vdW-DF2 single points in VASP, 2 runs (10 atoms): 115 to 215 s each on 32 vCPUs (AMD EPYC).", "rev-vdW-DF2 relaxation in VASP, 8 runs (10 atoms): 404 to 1,891 s each on 16 vCPUs (AMD EPYC, Intel Xeon).", "rev-vdW-DF2 single point and bands in VASP, 2 runs (10 atoms): 180 to 210 s each on 16 vCPUs (AMD EPYC, Intel Xeon).", "rev-vdW-DF2 single point and bands with spin–orbit coupling in VASP, 4 runs (10 atoms): 680 to 2,946 s each on 32 vCPUs (AMD EPYC, Intel Xeon).", "rev-vdW-DF2 single point and bands in VASP, 2 runs (10 atoms): 153 to 431 s each on 32 vCPUs (AMD EPYC, Intel Xeon).", "rev-vdW-DF2 single points in VASP, 2 runs (10 atoms): 668 to 887 s each on 8 vCPUs (AMD EPYC, Intel Xeon).", "optB86b-vdW relaxation in VASP, 5 runs (5 to 10 atoms): 79 to 593 s each on 8 vCPUs (AMD EPYC, Intel Xeon).", "optB86b-vdW single points in VASP, 2 runs (10 atoms): 109 to 453 s each on 32 vCPUs (AMD EPYC, Intel Xeon).", "optB86b-vdW relaxation in VASP, 8 runs (10 atoms): 431 to 1,984 s each on 16 vCPUs (AMD EPYC, Intel Xeon).", "optB86b-vdW single point and bands in VASP, 2 runs (10 atoms): 171 to 266 s each on 16 vCPUs (AMD EPYC).", "optB86b-vdW single point and bands in VASP, 2 runs (10 atoms): 165 to 409 s each on 32 vCPUs (AMD EPYC, Intel Xeon).", "optB86b-vdW single points in VASP, 2 runs (10 atoms): 477 to 543 s each on 8 vCPUs (AMD EPYC).", "LDA relaxation in VASP, 5 runs (5 to 10 atoms): 42 to 472 s each on 8 vCPUs (AMD EPYC).", "LDA single points in VASP, 2 runs (10 atoms): 350 to 433 s each on 32 vCPUs (Intel Xeon).", "LDA relaxation in VASP, 7 runs (10 atoms): 317 to 1,870 s each on 16 vCPUs (AMD EPYC, Intel Xeon).", "LDA single point and bands in VASP, 2 runs (10 atoms): 110 to 472 s each on 16 vCPUs (AMD EPYC).", "LDA single point and bands in VASP, 2 runs (10 atoms): 319 to 379 s each on 32 vCPUs (Intel Xeon).", "LDA single points in VASP, 2 runs (10 atoms): 466 to 490 s each on 8 vCPUs (AMD EPYC, Intel Xeon).", "hybrid's single point in VASP, with no result, 4 runs: 8,540 to 22,656 s each on 32 vCPUs (AMD EPYC).", "r²SCAN+rVV10 single points with spin in VASP, 2 runs (10 atoms): 1,873 to 1,994 s each on 16 vCPUs (Intel Xeon).", "r²SCAN+rVV10 single points of the layers, together and alone, in VASP, 2 runs (10 atoms): 1,013 to 1,534 s each on 32 vCPUs (Intel Xeon).", "r²SCAN+rVV10 relaxation in VASP, 3 runs (10 atoms): 1,487 to 3,073 s each on 32 vCPUs (AMD EPYC)."]}